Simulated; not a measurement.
{"formula": "HfFeGe", "space_group": "P-62m", "property": "magnetic moments under pressure", "method": {"name": "r²SCAN, from cells of slightly less and more volume with the shape and atoms relaxed, at 0 K", "program": "dft", "known_error": "In our tests of r²SCAN on three strongly magnetic metals, the net moment's fall with pressure was within 12% of the measured one in two of them, but three times too small in YFe₂, and in 29 crystals whose d ln m/d ln V was 1 or more, another meta-GGA found no magnetic order in half, and typically differed by a factor of two in the rest."}, "notes": ["The values leave out spin–orbit coupling.", "The remaining notes are on the crystal's structure and ground state.", "A real form can lie above another if it is made at high pressure or temperature. DFT can also misrank two forms, as r²SCAN puts rutile above anatase, and hcp Co above bcc.", "r²SCAN puts the magnetic metals Cr, Fe and Co too low in energy beside many of their compounds, so one that has been made can seem unstable, most of all where that element is among its competing phases.", "r²SCAN can give a metal moments that are too large, or that the real one lacks, and can choose the wrong order."], "caution": "The crystal's structure or ground state is in some doubt; see the notes after the results.", "values": {"log_moment_slope_with_log_volume": 1.86, "hydrostatic_bulk_modulus_GPa": 145}, "structure": {"cell": {"a": 6.698, "c": 3.609}, "sites": [["Hf", "3f", 0.4088, 0, 0], ["Fe", "3g", 0.7507, 0, 0.5], ["Ge", "1a", 0, 0, 0], ["Ge", "2d", "1/3", "2/3", 0.5]], "relaxed_in": "r²SCAN", "starting_structure": "a calculated one from the Materials Project"}, "ground_state": {"method": "r²SCAN", "program": "dft", "energy_above_hull_meV_per_atom": 21, "magnetic_order": "ferrimagnetic", "kind_of_order_is_decided_in_this_method": false}, "notes_on_the_results": {"notes": ["With 2% less and more volume (steps of 0.02 in ln V), and the shape and atoms relaxed, in the same magnetic order, the pressure changes by +3.04 and −2.78 GPa, which is a bulk modulus of 145 GPa. Each 1% of volume changes a by 0.31% and c by 0.39%.", "The integral of the spin density's size, which is 0.88 μB per atom, changes by −3.76% when squeezed and by +3.66% when stretched, so d ln m/d ln V is 1.86. The net moment changes by −0.020 and +0.020 μB per formula unit.", "The remaining notes are on the crystal's structure and ground state.", "The crystal lies 21 meV per atom above another structure of this formula, one from our own calculations in space group Pnma.", "The magnetic order is undecided, since most of the net moment is that of Fe spins, alone or in chains or layers, on which the other spins' couplings largely cancel, and no order was obtained that differs only in that these alternate.", "A non-collinear magnetic order, of which none was calculated, is likely to be lower.", "In its magnetic order, a distortion shifts atoms by up to 0.01 Å, which is averaged out in the structure that is given."]}, "run_times": {"this_property": ["r²SCAN relaxation in a fixed cell, 8 runs (9 atoms, 600 k-points, spin-polarised): from 49 s (3 steps) to 77 s (5 steps) on 16 vCPUs (AMD EPYC), summing to 7.9 min."]}}